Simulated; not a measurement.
{"formula": "Ni2RhIr2", "space_group": "C2/m", "property": "Bader charges", "method": {"name": "r²SCAN, with Bader's analysis of the density", "program": "our DFT code", "known_error": "In our tests on over 100 crystals, our DFT code's and VASP's mean charges of an element differed by 0.01 e in the median, and by about 0.3 e at most, in perchlorates, where our DFT code's match a calculation with all the electrons."}, "notes": ["A Bader charge is not an oxidation state: in a salt it's usually smaller, and in an alloy it also counts how the atoms share the space.", "Our own script averages the atoms' charges, and gives any maximum of the density on a bond between two like atoms of a non-metal or metalloid to those atoms.", "Electrons between the atoms, as in an electride, count as an atom's unless the density has a maximum there.", "The values leave out spin–orbit coupling."], "caution": "The crystal's structure or ground state is in some doubt; see the notes after the results.", "values": {"mean_charges_e": {"Ni": 0.24, "Rh": -0.01, "Ir": -0.23}, "mean_basin_volumes_Å3": {"Ni": 9.9, "Rh": 13.4, "Ir": 15.2}}, "structure": {"cell": {"a": 8.212, "b": 3.696, "c": 5.824, "beta": 134.04}, "sites": [["Ni", "4i", 0.3996, 0, 0.2017], ["Rh", "2a", 0, 0, 0], ["Ir", "4i", 0.1968, 0, 0.6004]], "relaxed_in": "r²SCAN", "starting_structure": "a calculated one from the Alexandria database"}, "ground_state": {"method": "r²SCAN", "program": "our DFT code", "energy_above_hull_meV_per_atom": 32, "magnetic_order": "antiferromagnetic", "kind_of_order_is_decided_in_this_method": false}, "notes_on_the_results": {"notes": ["The remaining notes are on the crystal's structure and ground state.", "The magnetic order is undecided, since the lowest states are too close to rank with confidence. DFT often gives a metal weak moments that the real one lacks, so this one's may not be real.", "The moments vanish in a run with spin–orbit coupling, so the magnetic order that is given may exist only without it."]}, "run_times": {"this_property": ["Our DFT code, r²SCAN single point with Bader charges (10 atoms, 648 k-points, spin-polarised): 79 s on 16 vCPUs (AMD EPYC)."]}}